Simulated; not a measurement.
{"formula": "GeAs2Te4", "space_group": "R-3m", "property": "Seebeck coefficient against doping and temperature", "of": {"carriers": "electrons"}, "method": {"name": "Boltzmann equation at a constant relaxation time, on r²SCAN's bands with spin–orbit coupling and without rVV10", "program": "The DFT code and BoltzTraP2 26.3.1", "known_error": "In our tests on six undoped semimetals at 300 K, it had the wrong sign in four, and missed the measured coefficients by 9 to 177 μV/K. In later tests with the DFT code on ScAs and WSi₂, whose bands overlap by over 1 eV, it had the right signs, and missed their small coefficients by up to 7 μV/K. In our tests on 18 doped crystals with gaps under 1 eV in r²SCAN, it missed 76 measured coefficients by 24 μV/K in the median, and nine in ten by under 100. Our checks add no k-points between the lines that a note describes, so a value can occasionally be off by several times what they show, above all where many bands cross near an edge, as in a supercell."}, "notes": ["The undoped values hang on the gap, and the coefficient above all on the assumption that electrons and holes have the same relaxation time.", "Each mass is that of one parabolic band with as many electrons and the same conductivity or Seebeck coefficient. Those are of the electrons alone, and count the undoped crystal's own among them.", "The values without an axis are for grains of all orientations side by side.", "While one sign of carrier conducts, the coefficient depends on how the relaxation time changes with energy, and not on its length. The second set of values has scattering in proportion to the density of states, which in doped crystals missed measurements by more, nearly always falling short, and sometimes had the wrong sign.", "Doping only moves the Fermi level in the static crystal's bands, which is crude at 10²¹ per cm³. Phonon drag and polarons are left out, and whether the crystal can be so doped or so heated isn't calculated.", "The remaining notes are on the crystal's structure and ground state.", "The ground state's two gaps alone don't show whether spin–orbit coupling has inverted the bands.", "With spin–orbit coupling a gap in r²SCAN+rVV10 is usually too narrow, unless the bands are inverted, so it needn't be nearer the real one than the gap without."], "caution": "Some of these results are doubtful; see the notes after them.", "structure": {"cell": {"a": 4.094, "c": 39.769}, "sites": [["Ge", "3a", 0, 0, 0], ["As", "6c", 0, 0, 0.4237], ["Te", "6c", 0, 0, 0.1295], ["Te", "6c", 0, 0, 0.2896]], "relaxed_in": "r²SCAN+rVV10", "starting_structure": "a calculated one from the Materials Project"}, "values": {"net_doping_per_cm3": [1e+18, 1e+19, 1e+20, 1e+21], "seebeck_coefficient_microvolt_per_K": {"300 K": [-206, -237, -100, -68], "600 K": [null, null, -189, -112], "900 K": [null, null, -190, -145]}, "seebeck_coefficient_with_scattering_by_density_of_states_microvolt_per_K": {"300 K": [-130, -79, -37, -5], "600 K": [null, -50, -71, -14], "900 K": [null, null, -64, -33]}, "seebeck_coefficient_by_axis_microvolt_per_K": {"a": {"300 K": [-249, -236, -99, -63], "600 K": [null, null, -185, -102], "900 K": [null, null, -193, -133]}, "c": {"300 K": [31, -240, -105, -91], "600 K": [138, null, -217, -149], "900 K": [null, null, -176, -188]}}, "conductivity_over_relaxation_time_1e18_per_ohm_m_s": {"300 K": [0.39, 2.1, 16, 110], "600 K": [3.3, 3.6, 14, 100], "900 K": [10, 10, 15, 96]}, "conductivity_over_relaxation_time_by_axis_1e18_per_ohm_m_s": {"a": {"300 K": [0.49, 2.9, 21, 140], "600 K": [3.8, 4.4, 18, 130], "900 K": [12, 12, 19, 110]}, "c": {"300 K": [0.18, 0.66, 5.1, 60], "600 K": [2.1, 1.9, 5.1, 60], "900 K": [6.9, 6.7, 7.9, 60]}}, "undoped_seebeck_coefficient_microvolt_per_K": {"300 K": null, "600 K": null, "900 K": null}, "undoped_seebeck_coefficient_with_scattering_by_density_of_states_microvolt_per_K": {"300 K": -65, "600 K": null, "900 K": null}, "undoped_seebeck_coefficient_by_axis_microvolt_per_K": {"a": {"300 K": null, "600 K": null, "900 K": null}, "c": {"300 K": 230, "600 K": 148, "900 K": null}}, "undoped_conductivity_over_relaxation_time_1e18_per_ohm_m_s": {"300 K": 0.32, "600 K": 3.3, "900 K": 10}, "undoped_conductivity_over_relaxation_time_by_axis_1e18_per_ohm_m_s": {"a": {"300 K": 0.37, "600 K": 3.8, "900 K": 12}, "c": {"300 K": 0.21, "600 K": 2.2, "900 K": 6.9}}, "undoped_carriers_of_each_sign_per_cm3": {"300 K": 7.2e+17, "600 K": 1.1e+19, "900 K": 4.4e+19}, "fermi_level_above_the_conduction_band_bottom_eV": {"300 K": [-0.02, 0.04, 0.13, 0.34], "600 K": [-0.04, -0.01, 0.1, 0.31], "900 K": [-0.04, -0.03, 0.05, 0.28]}, "conductivity_mass_in_electron_masses": {"300 K": [0.13, 0.13, 0.18, 0.25], "600 K": [0.18, 0.19, 0.21, 0.27], "900 K": [0.23, 0.23, 0.24, 0.29]}, "seebeck_mass_in_electron_masses": {"300 K": [0.53, 0.63, 0.77, 2.3], "600 K": [null, null, 1.0, 2.1], "900 K": [null, null, 1.3, 1.9]}, "highest_power_factor_over_relaxation_time_1e10_W_per_m_K2_s": {"300 K": 51, "600 K": null, "900 K": null}, "doping_at_that_power_factor_per_cm3": {"300 K": 1e+21, "600 K": null, "900 K": null}, "seebeck_coefficient_at_that_power_factor_microvolt_per_K": {"300 K": -68, "600 K": null, "900 K": null}, "with_a_coefficient_of_at_least_100_microvolt_per_K": {"highest_power_factor_over_relaxation_time_1e10_W_per_m_K2_s": {"300 K": 17}, "doping_at_that_power_factor_per_cm3": {"300 K": 5e+19}, "seebeck_coefficient_at_that_power_factor_microvolt_per_K": {"300 K": -140}}, "gap_of_these_bands_eV": 0.09}, "ground_state": {"method": "r²SCAN+rVV10", "program": "dft", "energy_above_hull_meV_per_atom": 22, "magnetic_order": "none"}, "notes_on_the_results": {"notes": ["The undoped crystal's own electrons and holes change the coefficient by 10 μV/K or more up to 10¹⁸ per cm³ at 300 K, up to 10¹⁹ at 600 K and up to 10²⁰ at 900 K, and the second set's often at heavier doping and lower temperature too. Those values hang on the gap, and on giving electrons and holes the same relaxation time. r²SCAN usually makes a gap too narrow. HSE06 gives these bands a gap of 0.31 eV.", "The bands have a gap of 0.09 eV, against a gap of 0.26 eV without spin–orbit coupling. A narrow gap or an overlap can change much with the method, and these results with it.", "The sums count the calculated bands' states within 1.2 eV of the band edges, with BoltzTraP2's limit on the Fermi function's argument (fd._FD_XMAX) set to 60. For the second set, our script finds the mean squared velocity at each energy in bins of 0.005 meV, on up to eight randomly shifted k-meshes.", "BoltzTraP2 interpolated the bands from 5,098 k-points that symmetry leaves distinct, and misses further points near the edges by about 1 meV. The crystal's lattice planes lie up to 13.3 Å apart, so each k-point near a band edge was put on a line of 16 across the zone, at right angles to those planes. As a check, the sums were repeated with lines of half as many, and with a Fourier series that is smoother from one line to the next, and on a coarser mesh of the interpolated bands, each time with other random shifts. That changes the given tables of Seebeck coefficients and conductivities by 5% or less, with a coefficient's size taken as at least 86 μV/K and at most 500. Any that it changes by over 5%, or doesn't give, is null, as is an axis's coefficient wherever its conductivity is. So is any mass or power factor that rests on one, or itself changes by over 10%, or whose best doping isn't settled.", "The highest power factor is sought among the dopings of 10¹⁷ to 10²¹ per cm³ that give the coefficient the carriers' own sign, and leave the Fermi level within 0.5 eV of the gap. At 300 K it is still rising at one of those limits. At 300 K its coefficient is under 100 μV/K in size, so the carriers' own conduction of heat would leave a poor thermoelectric.", "The remaining notes are on the crystal's structure and ground state.", "In r²SCAN+rVV10, a gap as narrow as this crystal's is often half the real one, or less."]}, "run_times": {"this_property": ["r²SCAN single point, 2 runs (7 atoms): 7 s (64 k-points) and 8 s (256 k-points) on 4 vCPUs (AMD EPYC).", "r²SCAN single point with band energies, 5 runs (7 atoms, 128 k-points): from 8 s (bands at 11 k-points) to 15 s (bands at 90 k-points) on 4 vCPUs (AMD EPYC), summing to 53 s.", "r²SCAN+SOC single point with band energies, 4 runs (7 atoms, 98 k-points): from 8 s (bands at 30 k-points) to 37 s (bands at 206 k-points) on 16 vCPUs (AMD EPYC), summing to 1.8 min.", "r²SCAN+SOC single point with band energies, 18 runs (7 atoms, 98 k-points): from 3.1 min to 6.7 min (both of those: bands at 243 k-points) on 4 vCPUs (Intel Xeon), summing to 77 min.", "BoltzTraP2, band interpolation and Boltzmann transport, 2 runs (7 atoms, 9 bands, 5,098 irreducible k-points): 4.4 to 4.6 min each on 16 vCPUs (AMD EPYC).", "BoltzTraP2, band interpolation and Boltzmann transport, 2 runs (7 atoms, 9 bands): 1.7 min (2,566 irreducible k-points) and 4.2 min (5,098 irreducible k-points) on 4 vCPUs.", "Together these used 8.5 vCPU-hours."]}}